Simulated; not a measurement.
{"defect": "La in place of Si", "place": "7.2 Å from the electrode's outer plane at interface 1, in the amorphous SiO₂", "stack": "amorphous SiO₂ between Mo(110) electrodes with 1.8 more O per nm²", "series": ["La in place of the oxide's cation, in a stack of amorphous SiO₂ between Mo(110) electrodes with 1.8 more O per nm², by its depth"], "model": "The clean cell has 210 atoms and an area of 112 Å², with sides of 10.3 and 10.9 Å. It repeats the electrode and the oxide with no vacuum, so it's a shorted capacitor with two interfaces, whose outer planes of metal are 19.5 Å apart. The electrode is 5 atomic planes of bcc Mo(110). It has r²SCAN's lattice. The oxide has 2 O atoms beyond its formula for each interface. The learned potential PET-MAD melted the oxide and cooled it over 19 ps to its bulk's density, with springs that kept the electrode whole, the silica fully bonded and the layers from mixing. r²SCAN took the lowest of 2 such stacks, tried 14 local disturbances on it (none of the last round lowered it by over 0.06 eV), and relaxed its atoms and period. It is one model, and a real interface has many structures. A barrier comes from a straight line through the oxide's inner potentials, extended towards the metal, though in a glass they can bend. ", "method": "Plane-wave PAW DFT, with waves that fade out about a cutoff of 510 eV and end at 561, a shifted 2×2×1 k-mesh and 0.2 eV of Gaussian smearing, extrapolated to none. The meta-GGA r²SCAN and the screened hybrid HSE06 each relaxed all the atoms, and the meta-GGA LAK is a single point on r²SCAN's structures. Each functional's last run had a search for lower electronic states, and a free spin unless a note says otherwise. A hybrid gives the oxide the widest gap of these, and is the least suited to the metal. The learned potential PET-MAD relaxed 21 starts at this site. r²SCAN relaxed 3 of the resulting forms, and then the lowest with its ions moved as for a higher and a lower charge. HSE06 began from r²SCAN's lowest, from any near rival of another charge, and with those moves if a level lay near the Fermi level. Before r²SCAN's lowest form was chosen, another learned potential relaxed 64 distortions of the best so far, which gave no new form to try. The lattice is the clean stack's. Every formation energy includes r²SCAN's step to a 4×4×1 mesh, which is +0.02 eV. The oxide's band edges are its bulk's in the same functional, lined up by the potential at its inner atoms. A glass's lie in the tails of its bands. The cell is neutral, so any charge on the defect comes from the electrodes, whose Fermi level sets it. Every value is for this cell's 8.9 × 10¹³ defects per cm², with no correction to a lone defect. Inside the oxide that density favours smaller charges, lowers a positive defect's levels and raises a negative one's. No value has vibrations or temperature.", "known_errors": "Against 10 measured barriers for electrons, in stacks with stoichiometric interfaces, HSE06 was 1.34 eV off on average (42% of their size), mostly too low. That failed our check, as it did no better between like cases than predicting no change. Against 8 measured barriers for electrons, in stacks with oxidised interfaces, HSE06 was 0.80 eV off on average (25% of their size), mostly too low. That failed our check, as it did no better between like cases than predicting no change. A defect's shift of the barrier had the measured sign in 9 of 9 cases in HSE06, as a median over sites, though 7 of those medians were under 0.1 eV. No formation energy or size of a shift was checked. Where this model's barriers differ from a real gate's, a defect inside the oxide can take another charge there, and its energy differs by about its charge times that. In r²SCAN, doubling the cell's area (at one k-point) lowered the formation energies of charged defects inside the oxide by 0.07 to 0.21 eV in HfO₂ (four cases, averaging 3.5% of their mean size) and by 0.4 to 0.5 eV in SiO₂ (three, 23%). It moved two in amorphous Al₂O₃ by −0.1 and +0.7 eV, the second of which had rebuilt the small cell's glass, and two at an interface by up to 0.06 eV. A harder search, from other random starts, agreed within 0.02 eV in 22 of 23 sampled cases, and lowered one O vacancy in a glass by 1.4 eV (23%). Both used only PET-MAD. Further starts from another learned potential lowered 5 of 50 cases by over 0.1 eV, by a median of 0.4 eV (19%) and up to 4.8, and the method says whether this case had those. No search annealed, so a lower form can still be missed, above all in a glass.", "notes": ["In HSE06 and r²SCAN the bonding also changed over 5 Å from the defect (Mo70–O208, Mo75–O193, Mo69–Si176 and Mo70–O207), which is particular to this model, and the bands' shifts include that dipole. Atoms there moved by up to 1.0 Å, so in another cell the energy could differ by half an eV or more."], "conventions": "A formation energy exchanges atoms with double hcp La and Si. A solid element has its r²SCAN structure and no spin, and a hybrid's energy for a metal is a doubtful zero. Edges and peaks count from the Fermi level, and the near atoms' places from the defect, with z rising through the oxide from interface 1 to 2. The barrier runs from the Fermi level to the oxide's conduction edge, and HSE06's is for its own relaxed stack. The bands' shift fades towards a far electrode because the two are shorted. A peak is one in the density of Kohn–Sham states on the oxide's atoms near the defect, between −5 and +2.8 eV, and isn't a charge transition level. An orbital of both spins that lay wholly on those atoms would count as two states. The defect's charge state counts from the clean site, and is inferred from the count of electrons, the spin and the electrode's gain of Bader electrons, where those agree. Other charge states are given if they were found within 0.7 eV in r²SCAN, or 0.35 in HSE06. The electrode's gain is a tenth to four fifths of the charge, since the oxide's polarisation offsets part of it, and its outer layer can take part.", "the_site_in_the_clean_stack_in_r²SCAN": [{"atom": "Si107", "bonds_angstrom": ["O 1.61", "O 1.62", "O 1.62", "O 1.64"], "bader_charge": 3.36}], "formation_energy_eV": {"HSE06": -1.22, "LAK": -1.59, "r²SCAN": -1.31}, "inferred_charge_state": {"HSE06": "not clear", "LAK": "not clear", "r²SCAN": "not clear"}, "other_charge_states_found_eV_higher": {"LAK": {"−1": 0.45}, "r²SCAN": {"−1": 0.39}}, "electron_barrier_of_the_clean_interface_eV": {"HSE06": 2.97, "LAK": 2.46, "r²SCAN": 2.7}, "agreement_of_the_functionals": {"formation_energy": "the same sign in all, with a spread of 0.37 eV, or 27% of its mean size"}, "relaxed_structure": {"HSE06": {"bonds_angstrom": {"La211": {"O181": 2.14, "O83": 2.22, "O101": 2.26, "O132": 2.88}}, "new_bonds_between_host_atoms_angstrom": {"Mo70–O208": 2.36, "Mo75–O193": 2.48, "O146–Si161": 1.67}, "broken_bonds_angstrom": {"Mo69–Si176": 3.13, "Mo70–O207": 2.69, "Mo72–Si161": 3.84}, "largest_move_of_a_host_atom_angstrom": {"within 5 Å": 1.08, "beyond": 0.87}, "near_atoms_angstrom": {"La211": [0.0, 0.0, 0.0], "O181": [-0.43, 2.08, -0.3], "O83": [-2.07, -0.77, -0.26], "O101": [1.97, -0.71, -0.85], "O132": [0.42, 0.89, 2.7], "O177": [1.88, -2.2, 1.24], "O146": [0.35, 0.85, -3.03], "O185": [-0.73, -1.6, -2.78], "Si116": [2.89, -1.59, 0.05], "O155": [2.71, 1.44, 1.24], "Si184": [0.31, 3.47, -0.37], "Si109": [-2.83, -2.14, -0.42], "Si81": [2.0, 1.39, 2.73], "Si167": [-0.79, -0.22, -3.58], "O194": [-1.79, -3.25, -1.09], "O192": [1.78, 3.33, -1.09], "O169": [-2.28, 1.24, 2.98]}}, "r²SCAN": {"bonds_angstrom": {"La211": {"O181": 2.15, "O83": 2.24, "O101": 2.28, "O132": 2.9, "O146": 3.03}}, "new_bonds_between_host_atoms_angstrom": {"Mo70–O208": 2.39, "Mo75–O193": 2.46, "O146–Si161": 1.68}, "broken_bonds_angstrom": {"Mo69–Si176": 3.17, "Mo70–O207": 2.68, "Mo72–Si161": 3.88}, "largest_move_of_a_host_atom_angstrom": {"within 5 Å": 1.14, "beyond": 0.99}}}, "other_minima_without_the_electronic_search": {"HSE06": [{"eV_higher": 0.44, "bonded_to": "four O"}], "r²SCAN": [{"eV_higher": 0.39, "bonded_to": "four O"}]}, "electrons": {"HSE06": {"oxide_edges_nearest_the_defect_in_the_clean_stack_eV": {"valence": -4.57, "conduction": 2.91}, "those_edges_as_the_layer_of_defects_shifts_them_eV": {"valence": -4.61, "conduction": 2.86}, "peaks_that_it_adds_in_that_gap": [{"eV": -4.34, "state": "filled", "states_on_the_near_atoms": 6.6, "mostly_on": ["O101", "O83", "O181"]}], "bader_electrons_gained_by_the_electrode": 0.01, "bader_charges": {"La211": 2.27, "O181": -1.53, "O83": -1.55, "O101": -1.55, "O132": -1.67}, "their_changes_from_the_clean_stack": {"O181": 0.14, "O83": 0.12, "O101": 0.12, "O132": -0.01}, "spin_on_the_near_atoms_muB": 0.0, "shift_of_the_oxide's_bands_eV_by_distance_from_that_interface": {"4 Å": -0.24, "7 Å": -0.03, "11 Å": -0.26, "14 Å": -0.2, "16 Å": -0.11}}, "LAK": {"oxide_edges_nearest_the_defect_in_the_clean_stack_eV": {"valence": -3.81, "conduction": 2.41}, "those_edges_as_the_layer_of_defects_shifts_them_eV": {"valence": -3.9, "conduction": 2.32}, "peaks_that_it_adds_in_that_gap": [{"eV": -3.57, "state": "filled", "states_on_the_near_atoms": 8.2, "mostly_on": ["O101", "O83", "O181"]}], "bader_electrons_gained_by_the_electrode": 0.07, "bader_charges": {"La211": 2.24, "O181": -1.53, "O83": -1.56, "O101": -1.56, "O132": -1.69, "O146": -1.67}, "their_changes_from_the_clean_stack": {"O181": 0.16, "O83": 0.13, "O101": 0.13, "O132": 0.0, "O146": 0.02}, "spin_on_the_near_atoms_muB": 0.0, "shift_of_the_oxide's_bands_eV_by_distance_from_that_interface": {"4 Å": -0.25, "8 Å": -0.07, "11 Å": -0.28, "14 Å": -0.2, "16 Å": -0.12}}, "r²SCAN": {"oxide_edges_nearest_the_defect_in_the_clean_stack_eV": {"valence": -3.71, "conduction": 2.66}, "those_edges_as_the_layer_of_defects_shifts_them_eV": {"valence": -3.79, "conduction": 2.58}, "peaks_that_it_adds_in_that_gap": [{"eV": -3.46, "state": "filled", "states_on_the_near_atoms": 8.0, "mostly_on": ["O101", "O83", "O181"]}], "bader_electrons_gained_by_the_electrode": 0.0, "bader_charges": {"La211": 2.22, "O181": -1.52, "O83": -1.55, "O101": -1.55, "O132": -1.68, "O146": -1.65}, "their_changes_from_the_clean_stack": {"O181": 0.16, "O83": 0.13, "O101": 0.14, "O132": 0.0, "O146": 0.03}, "spin_on_the_near_atoms_muB": 0.0, "shift_of_the_oxide's_bands_eV_by_distance_from_that_interface": {"4 Å": -0.24, "8 Å": -0.05, "11 Å": -0.27, "14 Å": -0.19, "16 Å": -0.11}}}, "run_times": ["search of the defect's forms with the learned potential PET-MAD (210 atoms): 371 s on 16 vCPUs (AMD EPYC).", "relaxation with r²SCAN, 4 runs (210 atoms): 91 to 2,137 s each on 16 vCPUs (AMD EPYC, Intel Xeon, Intel Xeon Platinum 8488C).", "single point with r²SCAN, 2 runs (210 atoms): 262 to 538 s each on 16 vCPUs (AMD EPYC).", "relaxation with r²SCAN, 3 runs (210 atoms): 21 to 35 s each on one H100.", "relaxations with a learned potential, and not DFT (210 atoms): 12 s on one shared H100.", "single point with r²SCAN, 3 runs (210 atoms): 15 to 35 s each on one H100.", "single point with HSE06, 2 runs (210 atoms): 164 to 191 s each on one H200.", "relaxation with HSE06, 4 runs (210 atoms): 43 to 55 s each on one H100.", "single point with HSE06 (210 atoms): 178 s on one H100.", "single point with LAK (210 atoms): 1,260 s on 16 vCPUs (AMD EPYC).", "single point with LAK, 2 runs (210 atoms): 47 to 49 s each on one H100."]}